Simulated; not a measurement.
{"formula": "AuInS2", "space_group": "Pccm", "property": "spin–orbit splittings at the band edges", "method": {"name": "r²SCAN with spin–orbit coupling", "program": "dft", "known_error": "In our tests on 11 semiconductors with no atom heavier than tellurium, r²SCAN's split-off energies were typically 5% under the measured ones (in Carrier and Wei, arXiv:cond-mat/0403409), while its gaps are usually too narrow, and its spin splittings have had only one test against measurement (Sakano et al., arXiv:1205.3005)."}, "notes": ["The bands, and so the gap, were made self-consistent with spin–orbit coupling, with no atom moved.", "The crystal has an inversion, which with time reversal keeps every level twofold, so no band's spins are split.", "Coordinates of k are in the reciprocal axes of the conventional cell.", "The remaining notes are on the crystal's structure and ground state.", "The gap in r²SCAN+rVV10 is typically 20 to 30% too narrow, by our tests."], "values": {"r²SCAN_gap_without_the_coupling_eV": 1.51, "r²SCAN_gap_with_the_coupling_eV": 1.41, "valence_top_at": "zone-boundary point k = (0, 0.5, 0)", "conduction_bottom_at": "Γ", "valence_spin_splitting_meV": 0, "valence_spin_splitting_coefficient_α_eV_Å": 0, "conduction_spin_splitting_meV": 0, "conduction_spin_splitting_coefficient_α_eV_Å": 0}, "structure": {"cell": {"a": 4.32, "b": 6.647, "c": 6.628}, "sites": [["Au", "2a", 0, 0, 0], ["In", "2g", 0, 0.5, 0.25], ["S", "4q", 0.2929, 0.2898, 0]], "relaxed_in": "r²SCAN+rVV10", "starting_structure": "a calculated one from the Alexandria database"}, "ground_state": {"method": "r²SCAN+rVV10", "program": "dft", "energy_above_hull_meV_per_atom": 34, "magnetic_order": "none"}, "notes_on_the_results": {"notes": ["Without the coupling, neither edge is a threefold level that lies clear of the other bands, so no split-off energy is given.", "The remaining notes are on the crystal's structure and ground state.", "The crystal lies 34 meV per atom above another structure of this formula, one from OQMD in space group R-3m."]}, "run_times": {"this_property": ["r²SCAN single point, 2 runs (8 atoms): 7 s (54 k-points) and 13 s (192 k-points) on 4 vCPUs (AMD EPYC).", "r²SCAN single point with band energies, 2 runs (8 atoms, 54 k-points): 8 s (bands at 15 k-points) and 12 s (bands at 87 k-points) on 4 vCPUs (AMD EPYC).", "r²SCAN+SOC single point with band energies (8 atoms, 54 k-points, with a search for the band edges over many further k-points): 8 s on 16 vCPUs (AMD EPYC).", "Together these used 4.8 vCPU-minutes."]}}